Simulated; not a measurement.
{"formula": "CaVO3", "space_group": "P-1", "property": "vacancy", "of": {"defect": "V vacancy", "charge": 0}, "method": {"name": "r²SCAN+U (U = 1 eV on V) supercell, relaxed in a fixed cell", "program": "dft", "known_error": ""}, "notes": ["Only the neutral defect was calculated, though in a crystal with a gap a charged one may cost less.", "An element's sites are numbered in the order in which the structure lists them.", "The remaining notes are on the crystal's structure and ground state.", "r²SCAN+U can choose the wrong magnetic order, or give one to a crystal that really has none.", "A U can give moments to a compound with one d electron that really has none, as it does the metal SrVO₃, and VO₂, whose ions really pair."], "caution": "Some of these results are doubtful; see the notes after them.", "structure": {"cell": {"a": 5.226, "b": 5.306, "c": 5.38, "alpha": 119.33, "beta": 119.14, "gamma": 90.13}, "sites": [["Ca", "2i", 0.2472, 0.7602, 0.5033], ["V", "1a", 0, 0, 0], ["V", "1e", 0.5, 0.5, 0], ["O", "2i", 0.2311, 0.2106, 0.4999], ["O", "2i", 0.2317, 0.3303, 0.048], ["O", "2i", 0.2857, 0.7992, 0.9842]], "relaxed_in": "r²SCAN+U (U = 1 eV on V)", "starting_structure": "a calculated one from the Alexandria database"}, "values": {"formation_energy_with_its_atom_put_in_its_element_eV": null, "element_as": null, "change_of_net_moment_muB": null}, "ground_state": {"method": "r²SCAN+U", "program": "dft", "energy_above_hull_meV_per_atom": 11, "magnetic_order": "antiferromagnetic"}, "notes_on_the_results": {"notes": ["Those differ slightly, which adds to the error of any difference between the runs, and can by itself fail a check.", "Its energy isn't settled. The crystal itself has a lower form, into which the defect lets it relax. With the atom put back, the supercell of 80 atoms relaxes to 3 meV per atom under the crystal, or 0.21 eV in all. There O has moved furthest, by 0.34 Å, and to within 0.1 Å the space group is P-1. In a supercell of 80 atoms that repeats every 10.5 Å, the calculation gave 4.91 eV for the vacancy on V2, against V's fitted energy. The vacancy is set against the supercell relaxed without it, which lies 0.21 eV under the undistorted crystal. The cell's net moment changed by 3.00 μB. A lone vacancy's energy in this crystal may be very different, so nothing here counts as a value. A learned potential (PET-OMat) finds the crystal itself ready to distort, as DFT does, so DFT started from the undistorted crystal. There was no general search for other minima, and one may be lower. Five further starting structures for DFT, on one of the sites, had a new bond or two between the vacancy's anions, or one anion moved into the empty site. One of the second kind gave the lowest form. Its lead over the other forms may include the crystal's own gain. Such a starting structure might lower another site too.", "The remaining notes are on the crystal's structure and ground state.", "The crystal lies 11 meV per atom above another structure of this formula, one from the Materials Project in space group P2_1/c."]}, "run_times": {"this_property": ["The learned potential PET-OMat, relaxations of a supercell with a vacancy (79 atoms, 2 defect positions): 1.8 min on 16 vCPUs (AMD EPYC).", "r²SCAN+U relaxation in a fixed cell, 2 runs (79 atoms, 3×3×3 k-mesh, spin-polarised): 93 min (20 steps) and 2.7 h (24 steps) on 16 vCPUs (AMD EPYC).", "r²SCAN+U relaxation in a fixed cell, with its SCF unconverged (79 atoms, 3×3×3 k-mesh, spin-polarised): 27 min on 16 vCPUs (AMD EPYC).", "r²SCAN+U single point, 4 runs (spin-polarised): from 17 s (20 atoms, 108 k-points) to 4.5 min (79 atoms, 48 k-points) on 16 vCPUs, summing to 7.9 min.", "r²SCAN+U relaxation in a fixed cell, 21 runs (3×3×3 k-mesh, spin-polarised): from 6.3 min (80 atoms, 9 steps) to 25 min (79 atoms, 17 steps) on 16 vCPUs, summing to 5.3 h.", "r²SCAN+U single point (80 atoms, 48 k-points, spin-polarised): 37 min on 16 vCPUs (AMD EPYC).", "Together these used 172 vCPU-hours.", "Its runs, timed or not, include those on the perfect crystal, but not any shared ones behind its element's energy."]}}